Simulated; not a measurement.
{"formula": "MoS2", "space_group": "P6_3/mmc", "property": "point defect", "of": {"defect": "Nd on Mo's site"}, "method": {"name": "HSE06 supercell at one k-point, with the atoms held where r²SCAN+rVV10 left them after a search in PBEsol, and corrected for its size, with the 4f electrons of Nd held in the core, as many as Nd³⁺ has", "program": "VASP 6.6.1, with our DFT code for the band gap and the permittivities, and pydefect 0.10.1 for the correction", "known_error": "This sort of defect wasn't checked systematically, but donors' levels deeper than 0.1 eV were 0.3 eV from measured ones on average, and anion vacancies' 0.5 eV; any level at which the 4f shell of Nd gains or loses an electron is missing, and so is any charge that needs one."}, "notes": ["Charges from +1 to −1 were calculated, in a supercell of 54 atoms whose images lie 9.5 Å apart. There, at one mean-value k-point, away from Γ, VASP relaxed ten defect structures with PBEsol, and then, with r²SCAN+rVV10, the best at each charge that the defect held. A relaxation stops, often at its first step in the second functional, once it is predicted to gain under 4 meV more in the first or 8 meV in the second, and that gain is counted. One that runs out of steps may have up to 50 meV left. The size correction (after Kumagai and Oba) uses a static permittivity of 4.2 to 13.5 by axis.", "The 4f electrons of Nd are held in the core, so any band edge, level or trapping that they would bring is left out.", "No charge more negative than −1 was calculated, though it may reach one, so a level may be missing. This Nd has three valence electrons fewer than the Mo that it replaces, so the defect could take electrons as far as a charge of −3, and may well have further acceptor levels. Each charge's spin was chosen at a k-point that splits degenerate levels, and in PBEsol unless another came close there, so a higher one may be the true one. Only the nearest neighbours are listed, so longer bonds may be left out.", "The remaining notes are on the crystal's structure and ground state.", "A crystal with this formula and space group has been made, but this one began from another, predicted structure, and needn't have the same arrangement of atoms.", "The gap in r²SCAN+rVV10 is typically 20 to 30% too narrow, by our tests."], "caution": "Some of these results are doubtful; see the notes after them.", "values": {"host_band_gap_eV": 1.75, "stable_charges": [0, -1], "further_charges_may_be_stable": true, "transition_levels": [{"charges": "0/-1", "above_valence_band_eV": 0.55, "below_conduction_band_eV": 1.19}]}, "structure": {"cell": {"a": 3.171, "c": 13.567}, "sites": [["Mo", "2c", "1/3", "2/3", 0.25], ["S", "4e", 0, 0, 0.1353]], "relaxed_in": "r²SCAN+rVV10", "starting_structure": "a calculated one from the Alexandria database"}, "ground_state": {"method": "r²SCAN+rVV10", "program": "our DFT code", "energy_above_hull_meV_per_atom": 24, "magnetic_order": "none"}, "notes_on_the_results": {"notes": ["The perfect crystal gains by a distortion that a defect or a carrier set off in another calculation, so it is probably unstable at 0 K, and these numbers are for the undistorted form.", "VASP then ran HSE06 on three of the defect's structures and on the perfect cell, with the atoms held. Those are the states that were stable in r²SCAN or might become so, and the hybrid hasn't tested any other charge. The valence-band top is the perfect cell's highest level, moved by r²SCAN's step from its k-point to the true top, and the gap of 1.7 eV is HSE06's by our DFT code.", "As the Fermi level rises through the gap, the defect's charge goes from 0 to −1. (0/−1) lies 0.55 eV above the valence-band top and 1.19 eV below the conduction-band bottom. No positive state was found to be stable in the gap (though the crossing (+1/0) lies only 0.28 eV inside the valence band).", "Counting from the valence-band top, the study from r²SCAN+rVV10's energies, in the same gap, has (0/−1) at 0.49 eV.", "At a charge of −1, with two unpaired electrons and 83% of the atoms' spin on six Mo, it has 6 S at 2.66 Å, where Mo had 6 S at 2.40 Å. At a charge of 0, with one unpaired electron and 89% of the atoms' spin on six Mo, it has 6 S at 2.66 Å, where Mo had 6 S at 2.40 Å.", "In r²SCAN another spin lay about as low at a charge of 0 and −1. The hybrid wasn't run with that spin, so such a charge may be more stable than it seems here.", "The remaining notes are on the crystal's structure and ground state.", "The crystal lies 24 meV per atom above another structure of this formula, a measured one (COD 1531960) in space group P6_3/mmc too but with its atoms arranged differently."]}, "run_times": {"this_property": ["Our DFT code, r²SCAN single point, 2 runs (6 atoms): 5 s (98 k-points) and 6 s (432 k-points) on 4 vCPUs (AMD EPYC).", "Our DFT code, r²SCAN single point with band energies, 4 runs (6 atoms): from 4 s (98 k-points, bands at 16 k-points) to 6 s (98 k-points, bands at 67 k-points) on 4 vCPUs (AMD EPYC), summing to 20 s.", "Our DFT code, HSE06 single point with band energies (6 atoms, 162 k-points, bands at 1 k-point): 23 s on 16 vCPUs (AMD EPYC).", "Our DFT code, r²SCAN DFPT Γ-point phonons, permittivity and Born charges with their ground state (6 atoms, 162 k-points, further k-points of its own for the field's response): 35 s on 4 vCPUs (AMD EPYC).", "pydefect, finite-size charge corrections, 12 runs: 2 to 3 s each on 4 vCPUs, summing to 26 s.", "Its runs, timed or not, include those on the perfect crystal, and the semilocal search for the defect's structures."]}}